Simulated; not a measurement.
{"formula": "Y2Ir4CuSi3", "space_group": "P-4m2", "property": "optical response and colour of a metal", "method": {"name": "r²SCAN", "program": "dft", "known_error": "In our tests on 21 metals, its reflectance near 633 nm missed the measured one by 4 percentage points in the median, but by 19 to 28 in copper, TiN and AuAl₂, and in an earlier test by 38 in VN."}, "notes": ["The spectrum is that of independent particles, without local fields or spin–orbit coupling. The free electrons' damping isn't calculated, but taken as 0.1 eV. The transitions between bands are smeared by 0.1 eV, and their lifetimes, which would smooth peaks and dips, are left out.", "A reflectance is a flat surface's at normal incidence, and the colour is that of its mirror reflection in daylight. They and ε are means over polarisations. The film is free-standing and has that mean ε, and the sunlight is AM1.5G. The sphere is far smaller than the wavelength, and a value for a range is a mean over photon energy.", "The lowest plasmon is taken as the first energy at which ε₁ rises through zero with an ε₂ under 2, or under 5 if that zero is sharp. The strongest peak of energy loss can lie far higher. Over 8 eV ε₁ often grazes zero, so the plasmon can be many eV wide, and another zero could have counted. Its energy hasn't been tested against measurement."], "structure": {"cell": {"a": 4.089, "c": 9.907}, "sites": [["Y", "2g", 0, 0.5, 0.2548], ["Ir", "1a", 0, 0, 0], ["Ir", "1b", 0.5, 0.5, 0], ["Ir", "2g", 0, 0.5, 0.6352], ["Cu", "1c", 0.5, 0.5, 0.5], ["Si", "1d", 0, 0, 0.5], ["Si", "2g", 0, 0.5, 0.8712]], "relaxed_in": "r²SCAN", "starting_structure": "a calculated one from the Alexandria database"}, "values": {"unscreened_plasma_energy_of_free_electrons_eV": 3.44, "least_unscreened_plasma_energy_over_polarisations_eV": 2.27, "polarisation_of_plasmon_and_onset": "across c", "lowest_plasmon_eV": 19.05, "interband_onset_eV": null, "reflectance_percent": {"450 nm": 49, "550 nm": 53, "633 nm": 57, "650 nm": 57}, "permittivity_at_633_nm": {"ε1": -0.2, "ε2": 24}, "interband_ε2": {"0.5 eV": 43, "0.75 eV": 41, "1 eV": 39, "1.25 eV": 20, "1.5 eV": 21, "2 eV": 23, "3 eV": 14, "5 eV": 7.8}, "plasmonic_quality_−ε1/ε2_at_633_nm": 0.01, "colour_CIELAB": {"L*": 78, "a*": 2, "b*": 4, "C*": 5}, "sunlight_absorbed_by_an_opaque_piece_percent": 45, "daylight_through_a_10_nm_film_percent": 24, "width_of_hyperbolic_range_eV": 0.0, "absorption_of_a_small_sphere_in_water_um2_per_um3": {"400 to 700 nm": 15, "700 to 1350 nm": 5.2}, "mean_interband_ε2_from_800_to_2500_nm": 32}, "ground_state": {"method": "r²SCAN", "program": "dft", "energy_above_hull_meV_per_atom": 38, "magnetic_order": "none"}, "notes_on_the_results": {"notes": ["The free electrons' plasma energy is 3.44 eV (3.9 across c and 2.3 along c). The plasmon is given for light polarised across c, where the crystal conducts best. That polarisation's ε₁ first rises through zero at 1.10 eV, but with an ε₂ of 21 that is too damped to count as a plasmon. The lowest zero that is sharp, or has little loss, is the plasmon at 19.05 eV.", "Up to 8 eV, the mean ε₂ of the transitions between bands has a local peak of 26 at 1.8 eV. For light polarised across c, the ε₂ of the transitions between bands is already over 1 at 0.3 eV, the lowest energy that is looked at, so no onset is given. A clear window, in which it stays under 1 just above the plasmon, is looked for only where the plasmon lies under 5 eV.", "At 633 nm, depending on the polarisation, it reflects 58% across c and 55% along c, a contrast of 3 points.", "The absorption of a small sphere of it in water has no strong, clear peak between 0.5 and 5 eV, but rises to 49 μm² per μm³ by 5 eV. The sphere's plasmon needs ε₁ near −3.5 and a small ε₂.", "From 6.29 eV to 7.54 eV, ε₁ is negative for one polarisation and positive for another, and that is the widest of several such stretches. But to count as hyperbolic it has to be larger in size than ε₂ in both, and no such range is 0.05 eV wide. Within that stretch it comes nearest at 6.96 eV, where ε is 0.57 + 6.4i across c and −0.58 + 5.8i along c."]}, "run_times": {"this_property": ["r²SCAN single point with independent-particle optics (10 atoms, 384 k-points, 192-point k-mesh for the optics, 144 bands, k·p interpolation between the k-points): 1.8 min on 4 vCPUs (AMD EPYC)."]}}